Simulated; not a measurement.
{"series": "Capture at the levels of P_O in rock-salt MgO", "what_changes": "the charge", "about": "These values are gathered from the members' own records, and the series may have further members that aren't given here. A pair of members is compared in the methods that have both. The methods disagree on it if two put it in opposite orders, each by more than any stated margin, and it's otherwise too close to tell if one is within that margin. Signs are counted likewise. A percentage is null where the mean size is within the margin. Agreement between methods doesn't show that they're right.", "quantities": [{"quantity": "the level above the valence band, in eV", "methods_and_checks": ["DFT, in supercells of 120 to 224 sites, with the screened hybrid HSE06, r²SCAN with 1/ε∞ of exact exchange (DD-r²SCAN), the middle-range hybrid HISS and plain r²SCAN. Each has its own band edges and its own curves, along the line between the two charges' minima. A small v is a vacancy. HSE06's levels passed their lab check, missing 55 measured ones, mostly in Si, Ge and GaN, by 0.13 eV on average (10% of the gap), while HISS's and r²SCAN's failed it. HSE06's differences within a host missed by 0.14 eV, nearly their own mean size, its only three in oxides were about 0.4 eV too shallow, and no gate oxide or silicon nitride was checked."], "members": [{"member": "(+5/+4)", "note": "+4 is never the stable charge. Its own record has further notes. In P_O(+5), P has left its site. In P_O(+4), P has left its site.", "HSE06": 2.09, "DD-r²SCAN": 3.16, "HISS": 2.73, "r²SCAN": 1.1}, {"member": "(+4/+3)", "note": "+4 is never the stable charge. Its own record has further notes. In P_O(+4), P has left its site. In P_O(+3), P has left its site.", "HSE06": 1.24, "DD-r²SCAN": 2.37, "HISS": 1.83, "r²SCAN": 0.51}, {"member": "(+3/+2)", "note": "+2 is never the stable charge. Its own record has further notes. In P_O(+3), P has left its site.", "HSE06": 2.48, "DD-r²SCAN": 3.59, "HISS": 3.18, "r²SCAN": 1.45}, {"member": "(+2/+1)", "note": "+2 is never the stable charge. Its own record has further notes.", "HSE06": 1.74, "DD-r²SCAN": 2.77, "HISS": 2.35, "r²SCAN": 0.77}, {"member": "(+1/0)", "note": "Its own record has further notes.", "HSE06": 2.15, "DD-r²SCAN": 3.18, "HISS": 2.7, "r²SCAN": 1.49}, {"member": "(0/-1)", "note": "Its own record has further notes.", "HSE06": 3.14, "DD-r²SCAN": 4.27, "HISS": 3.78, "r²SCAN": 2.49}], "agreement": {"margin": 0.03, "all methods": {"on_each_member's_sign": {"agree": 6, "disagree": 0}, "on_each_pair's_order": {"agree": 13}}, "DD-r²SCAN against HSE06": {"on_each_member's_sign": {"agree": 6, "disagree": 0}, "on_each_pair's_order": {"agree": 14, "disagree": 0}, "mean_difference": 1.08, "mean_absolute_difference_as_percent_of_the_mean_size": 50.6, "mean_absolute_difference_in_changes_between_members_as_percent_of_their_mean_size": 7.1}, "HISS against HSE06": {"on_each_member's_sign": {"agree": 6, "disagree": 0}, "on_each_pair's_order": {"agree": 14, "disagree": 0}, "mean_difference": 0.622, "mean_absolute_difference_as_percent_of_the_mean_size": 29.0, "mean_absolute_difference_in_changes_between_members_as_percent_of_their_mean_size": 7.9}, "r²SCAN against HSE06": {"on_each_member's_sign": {"agree": 6, "disagree": 0}, "on_each_pair's_order": {"agree": 14}, "mean_difference": -0.838, "mean_absolute_difference_as_percent_of_the_mean_size": 39.2, "mean_absolute_difference_in_changes_between_members_as_percent_of_their_mean_size": 26.6}}}, {"quantity": "the mean of the two charges' relaxation energies, in eV", "methods_and_checks": ["DFT, in supercells of 120 to 224 sites, with the screened hybrid HSE06, r²SCAN with 1/ε∞ of exact exchange (DD-r²SCAN), the middle-range hybrid HISS and plain r²SCAN. Each has its own band edges and its own curves, along the line between the two charges' minima. A small v is a vacancy. These missed their lab check: 20 in HSE06, mostly in GaN, were too large by 0.17 eV on average (53% of their mean), as an offset and not a factor, though changes within a host were good to 28%."], "members": [{"member": "(+5/+4)", "note": "+4 is never the stable charge. Its own record has further notes. In P_O(+5), P has left its site. In P_O(+4), P has left its site.", "HSE06": 2.66, "DD-r²SCAN": 2.88, "HISS": 2.9, "r²SCAN": 2.48}, {"member": "(+4/+3)", "note": "+4 is never the stable charge. Its own record has further notes. In P_O(+4), P has left its site. In P_O(+3), P has left its site.", "HSE06": 1.26, "DD-r²SCAN": 1.34, "HISS": 1.35, "r²SCAN": 1.2}, {"member": "(+3/+2)", "note": "+2 is never the stable charge. Its own record has further notes. In P_O(+3), P has left its site.", "HSE06": 2.92, "DD-r²SCAN": 3.22, "HISS": 3.24, "r²SCAN": 2.73}, {"member": "(+2/+1)", "note": "+2 is never the stable charge. Its own record has further notes.", "HSE06": 2.54, "DD-r²SCAN": 2.76, "HISS": 2.84, "r²SCAN": 2.26}, {"member": "(+1/0)", "note": "Its own record has further notes.", "HSE06": 1.06, "DD-r²SCAN": 1.14, "HISS": 1.15}, {"member": "(0/-1)", "note": "Its own record has further notes.", "HSE06": 1.08, "DD-r²SCAN": 1.14, "HISS": 1.15, "r²SCAN": 1.04}]}, {"quantity": "the classical barrier to capturing an electron, in eV, where the level is in the gap and the curves give one under 2.5", "methods_and_checks": ["DFT, in supercells of 120 to 224 sites, with the screened hybrid HSE06, r²SCAN with 1/ε∞ of exact exchange (DD-r²SCAN), the middle-range hybrid HISS and plain r²SCAN. Each has its own band edges and its own curves, along the line between the two charges' minima. A small v is a vacancy. These missed their lab check: half of 16 in HSE06 were 0.12 to 2.3 eV where the measured activation energy is under 0.09, so a high one doesn't show that the real capture is slow."], "members": [{"member": "(+5/+4)", "note": "+4 is never the stable charge. Its own record has further notes. In P_O(+5), P has left its site. In P_O(+4), P has left its site. HSE06's and r²SCAN's rest on an extended curve."}, {"member": "(+4/+3)", "note": "+4 is never the stable charge. Its own record has further notes. In P_O(+4), P has left its site. In P_O(+3), P has left its site. HSE06's is over 2.5."}, {"member": "(+3/+2)", "note": "+2 is never the stable charge. Its own record has further notes. In P_O(+3), P has left its site. HSE06's, DD-r²SCAN's, HISS's and r²SCAN's rest on an extended curve."}, {"member": "(+2/+1)", "note": "+2 is never the stable charge. Its own record has further notes."}, {"member": "(+1/0)", "note": "Its own record has further notes. HSE06's is over 2.5. r²SCAN's rests on an extended curve."}, {"member": "(0/-1)", "note": "Its own record has further notes.", "HSE06": 1.21, "HISS": 1.76, "r²SCAN": 1.06}]}, {"quantity": "the classical barrier to capturing a hole, in eV, where the level is in the gap and the curves give one under 2.5", "methods_and_checks": ["DFT, in supercells of 120 to 224 sites, with the screened hybrid HSE06, r²SCAN with 1/ε∞ of exact exchange (DD-r²SCAN), the middle-range hybrid HISS and plain r²SCAN. Each has its own band edges and its own curves, along the line between the two charges' minima. A small v is a vacancy. These missed their lab check: half of 16 in HSE06 were 0.12 to 2.3 eV where the measured activation energy is under 0.09, so a high one doesn't show that the real capture is slow."], "members": [{"member": "(+5/+4)", "note": "+4 is never the stable charge. Its own record has further notes. In P_O(+5), P has left its site. In P_O(+4), P has left its site.", "HSE06": 0.27, "HISS": 0.16, "r²SCAN": 0.56}, {"member": "(+4/+3)", "note": "+4 is never the stable charge. Its own record has further notes. In P_O(+4), P has left its site. In P_O(+3), P has left its site.", "HSE06": 0.0, "DD-r²SCAN": 0.24, "HISS": 0.06}, {"member": "(+3/+2)", "note": "+2 is never the stable charge. Its own record has further notes. In P_O(+3), P has left its site.", "DD-r²SCAN": 0.02, "HISS": 0.02, "r²SCAN": 0.45}, {"member": "(+2/+1)", "note": "+2 is never the stable charge. Its own record has further notes.", "HSE06": 0.0}, {"member": "(+1/0)", "note": "Its own record has further notes. HSE06's, DD-r²SCAN's, HISS's and r²SCAN's rest on an extended curve.", "r²SCAN": 0.09}, {"member": "(0/-1)", "note": "Its own record has further notes. HSE06's, DD-r²SCAN's, HISS's and r²SCAN's rest on an extended curve."}]}]}